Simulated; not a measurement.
{"subject": "Ge with B on 1.56% of the Ge sites (6.8×10²⁰ cm⁻³)", "series": ["Dopants on 1.56% of the Ge sites of Ge (6.8×10²⁰ cm⁻³)", "B in Ge"], "host": {"name": "Ge", "space_group": "Fd-3m", "conventional_vectors_ang": {"a": [5.676, 0.0, 0.0], "b": [0.0, 5.676, 0.0], "c": [0.0, 0.0, 5.676]}, "about": "Its lattice was relaxed beforehand in our DFT code, with r²SCAN. Its conduction edge is taken at L, whose valleys hold nearly all of its electrons, though at this lattice most of these methods put the valley at Γ a little lower.", "conduction_edge_at": "L", "valence_edge_at": "Γ"}, "cell": {"about": "One neutral dopant in a periodic cell with the undoped lattice, so the dopants form an ordered array, all of them substitutional, with no pairs, clusters or compensating defects. It doesn't show whether so much can be dissolved, or how much of it would be active in a real sample. In particular, one neutral dopant can't form a negative DX centre by taking another's electron.", "formula": "Ge63B", "nearest_dopants_apart_ang": 11.4, "vectors_ang": [[11.353, 0.0, 0.0], [0.0, 11.353, 0.0], [0.0, 0.0, 11.353]]}, "structure": {"method": "r²SCAN in VASP 6.6.1 (our patched build), on a k-mesh of 3×3×3, through Γ, with our own optimiser. PBEsol first relaxed 6 starts with no symmetry in a cell of 64 atoms: the dopant on its site, with its neighbours moved out or in, with a bond broken in either of two ways, and shaken. r²SCAN then relaxed the lowest few there, each with the symmetry that it nearly had, and the best once more with no symmetry and a bond stretched. A form with less symmetry is taken only if it's lower by about 0.03 eV. In r²SCAN, a dopant whose valence differs from the replaced atom's began with a moment, and unless one is given lost it, or was lower without it. A hybrid's own relaxation, which wasn't run, might trap a carrier that this leaves free.", "site": "Ge site, beside 4 Ge", "point_group": "-43m", "keeps_the_site's_symmetry": true, "dopant's_move_ang": 0.0, "bonds_ang": ["Ge 2.165", "Ge 2.165", "Ge 2.165", "Ge 2.165"], "the_replaced_atom's_bonds_ang": ["Ge 2.458", "Ge 2.458", "Ge 2.458", "Ge 2.458"], "atoms_near_the_dopant_ang": ["B 0.000 0.000 0.000", "Ge -1.250 -1.250 -1.250", "Ge -1.250 1.250 1.250", "Ge 1.250 -1.250 1.250", "Ge 1.250 1.250 -1.250", "Ge -0.016 2.784 2.784", "Ge 0.016 2.784 -2.784", "Ge 0.016 -2.784 2.784", "Ge -0.016 -2.784 -2.784", "Ge 2.784 -0.016 2.784", "Ge 2.784 0.016 -2.784", "Ge 2.784 2.784 -0.016", "Ge 2.784 -2.784 0.016", "Ge -2.784 0.016 2.784", "Ge -2.784 -0.016 -2.784", "Ge -2.784 2.784 0.016", "Ge -2.784 -2.784 -0.016"]}, "lattice_strain": {"method": "r²SCAN in VASP 6.6.1 (our patched build): the doped cell's stress, less the undoped cell's and corrected for the plane waves' cutoff and the forces left on its atoms, over the host's stiffness. This is the strain that would free the cell, to first order, averaged over the dopant's orientations. It includes the free carriers' own effect. The bands below are at the undoped lattice, and the gap's further change is the undoped host's under this strain, in r²SCAN.", "known_error": "Against measured lattices, for 17 dopants in Si, Ge, diamond, GaAs, GaSb and two oxides, the median error in the strain over the dopants' density was 0.25 Å³, or 9%, with every sign right, which passed our check. In those oxides, Nb's in SrTiO₃ was 1% too large, and Sn's in In₂O₃ 37% too small. It has no layered host.", "mean_linear_strain_percent": -0.496, "linear_strain_over_the_dopants'_density_ang3": -7.25, "gap's_further_change_eV": 0.05}, "bands": {"method": "Each method is a self-consistent run in VASP 6.6.1 (our patched build) on the structure above, with a Gaussian smearing of 0.08 eV and no spin–orbit coupling. Our own script unfolds its orbitals by projecting them on the host's Bloch states. A doped cell's band edge is where most of the weight of the host's edge state has gone, so the dopant's own states may lie in the gap beyond it. Where the dopant splits degenerate states, an edge or valley is the mean of those that fold onto one k-point of the cell. Changes are from the same cell with no dopant, and an edge's own shift is against the mean potential at the cores of the host's atoms beyond the dopant's neighbours. A share on an atom is that of the weight within all the atoms' spheres. Carriers count as free where over half of their orbital (or 35%, if that gives a whole number of them) lies on the host's few states nearest the edge, or nearly all on its nearest dozen, and the edge itself holds some. Two filled orbitals that share one such state evenly count as one. The plane waves reach 330 eV, with the PAW files B_GW and Ge_GW. The undoped host's Fermi surface for that many carriers comes from fine k-meshes of its primitive cell, in the same method, at 0 K, and gives the rigid bands' values. The unfolded band's shift and slope at 4 pairs of k-points then give the values with the dopant, and those with the same carriers in a uniform background in its place. Those points lie away from the array's Bragg planes, on HSE06's surface for the nearest of 0.5, 1, 2 or 3 carriers in the cell. An ordered array also slows an orbital just by mixing in the host's states that it folds nearby, as a random alloy wouldn't. So the slope is divided by that which the same mixture of up to 14 of the nearest would have in the rigid bands. The Fermi level and the edges keep the array's repulsion between those states, except among nearly level ones, whose mean is taken. The optical mass is ne²/ε₀ωp², with ωp unscreened, so a measured plasma edge lies lower by about √ε∞. It has no enhancement by phonons. None of these functionals has the carriers' dynamical screening, which narrows a real doped crystal's gap, and only the hybrid has part of their exchange. The absorption edge is the lowest vertical transition that the carriers don't block, whether or not it's allowed, with no excitons or band tails. The band that holds no carriers is taken to shift as its edge does. The array folds host states near the valence edge onto each other, and the dopant's self-consistent potential mixes them. The scattering potential is the root-mean-square matrix element between those that first become nearly level, about 0.38 eV from the edge and 0.55 Å⁻¹ apart, times the cell's volume. Where a second band is nearly level at the same wavevector, the mean includes the element with it too, which may be zero by symmetry. In the Born approximation the rate of scattering between them goes as its square. It isn't a mobility, and says nothing of scattering between other states. It's left out where the dopant mixes them strongly with further levels.", "known_error": "The masses missed our check against measured plasma energies: for 10 pairs of host and dopant, HSE06's median error was 32%, and the meta-GGAs' 19 to 34%. In HSE06, Mo in In₂O₃ got no mass, and counts as a miss. P in Ge was within 1%, Sn in In₂O₃ about 10% too light, C in GaAs 45% too heavy, and Nb in SrTiO₃ 65% too light. Two labs' masses for Al in ZnO themselves differ by a factor of 1.8. The rise of the absorption edge, or of the Fermi level over the valence edge, missed our check: for 10 donors in oxides and GaN, HSE06's was always above the measured one, by a median of 0.24 eV, or 82%, and the meta-GGAs' by 0.23 to 0.29 eV. It had the right order in 39 of the 41 pairs of one lab's samples that differ by over 0.05 eV. The gap's narrowing by carriers missed our check: for Si in β-Ga₂O₃ and Zn in GaAs, HSE06 gave only about 12% of that inferred from measurements, and the meta-GGAs about 5%. In our tests on F in ZnO and Al in Si, a cutoff of 620 eV with finer grids moved the meta-GGAs' change of gap, Fermi level and mass by at most 1%. For Al in 54 atoms of Si, a finer k-mesh moved HSE06's by 3%, 1% and under 1%. The array's shape matters. For 147 dopants in two shapes of cell, scaled to one concentration, r²SCAN's change of gap differed by a median of 0.012 eV (28% of it), and for one in ten by over 0.04 eV, or more than its own size. Between two shapes of cell, for 120 donors and acceptors in r²SCAN, the dopant's effect on the Fermi level differed by a median of 0.006 eV (2% of its depth), and for one in ten by over 0.04 eV (9%). Its effect on the mass differed by under 4% of the mass for nine in ten.", "HSE06, a screened hybrid": {"k_mesh": "2×2×2, shifted off Γ", "spin": "It was run without spin.", "outcome": "Each dopant gives 1 free hole to the host's valence band, or 6.8×10²⁰ cm⁻³.", "undoped_gap_eV": 0.734, "gap_change_eV": -0.051, "conduction_edge": {"shift_eV": 0.022, "weight_kept_percent": 99, "on_the_dopant_percent": 0.6}, "valence_edge": {"shift_eV": 0.073, "weight_kept_percent": 99, "on_the_dopant_percent": 1.2}, "next_valleys": [{"band": "conduction", "at": "Γ", "from_the_edge_when_undoped_eV": -0.042, "change_eV": -0.005}, {"band": "conduction", "at": "0.81 of the way from Γ to X", "from_the_edge_when_undoped_eV": 0.322, "change_eV": 0.013}], "free_holes": {"with_the_dopant": {"fermi_level_below_the_valence_edge_eV": 0.32, "fermi_level_below_the_conduction_edge_eV": 1.004, "optical_mass_in_electron_masses": 0.287, "unscreened_plasma_energy_eV": 1.81}, "undoped_in_a_uniform_background": {"gap_change_eV": -0.015, "fermi_level_below_the_valence_edge_eV": 0.326, "absorption_edge's_rise_eV": 0.559, "optical_mass_in_electron_masses": 0.284, "unscreened_plasma_energy_eV": 1.82}, "undoped_with_rigid_bands": {"fermi_level_below_the_valence_edge_eV": 0.322, "absorption_edge's_rise_eV": 0.581, "optical_mass_in_electron_masses": 0.285, "unscreened_plasma_energy_eV": 1.82, "states_at_the_fermi_level_per_eV_cm3": 3.4e+21}}, "band_at_the_fermi_surface": {"slope_over_the_undoped_band's": 1.0, "at_each_pair_of_k_points": [1.0, 1.0, 1.0, 0.99], "with_only_the_seven_nearest_put_down_to_the_array": 0.99, "with_the_array's_own_slowing": 0.99, "weight_kept_percent": 99, "on_the_dopant_percent": 1.1, "mostly_in_its_shell": "p", "on_the_replaced_atom_when_undoped_percent": 1.6}, "scattering_potential_for_holes_eV_ang3": 42.0, "notes": ["It's given no absorption edge with the dopant, since the conduction band wasn't followed at that transition's k-point.", "In this method the undoped conduction band has another state 0.03 eV further into the gap than the edge that is followed, and so a narrower gap than is given."]}, "r²SCAN, a meta-GGA": {"k_mesh": "6×6×6, shifted off Γ", "spin": "It was run without spin.", "outcome": "Each dopant gives 1 free hole to the host's valence band, or 6.8×10²⁰ cm⁻³.", "undoped_gap_eV": 0.448, "gap_change_eV": -0.027, "conduction_edge": {"shift_eV": 0.021, "weight_kept_percent": 99, "on_the_dopant_percent": 0.6}, "valence_edge": {"shift_eV": 0.048, "weight_kept_percent": 99, "on_the_dopant_percent": 1.2}, "next_valleys": [{"band": "conduction", "at": "Γ", "from_the_edge_when_undoped_eV": -0.062, "change_eV": -0.004}, {"band": "conduction", "at": "0.81 of the way from Γ to X", "from_the_edge_when_undoped_eV": 0.346, "change_eV": 0.012}], "free_holes": {"with_the_dopant": {"fermi_level_below_the_valence_edge_eV": 0.322, "fermi_level_below_the_conduction_edge_eV": 0.743, "optical_mass_in_electron_masses": 0.285, "unscreened_plasma_energy_eV": 1.82}, "undoped_in_a_uniform_background": {"gap_change_eV": 0.008, "fermi_level_below_the_valence_edge_eV": 0.327, "absorption_edge's_rise_eV": 0.599, "optical_mass_in_electron_masses": 0.283, "unscreened_plasma_energy_eV": 1.83}, "undoped_with_rigid_bands": {"fermi_level_below_the_valence_edge_eV": 0.328, "absorption_edge's_rise_eV": 0.602, "optical_mass_in_electron_masses": 0.282, "unscreened_plasma_energy_eV": 1.83, "states_at_the_fermi_level_per_eV_cm3": 3.4e+21}, "rigid_bands'_change_with_spin_orbit_coupling": {"fermi_level's_depth_eV": 0.091, "optical_mass_percent": 14}}, "band_at_the_fermi_surface": {"slope_over_the_undoped_band's": 0.99, "at_each_pair_of_k_points": [0.99, 0.99, 0.99, 0.99], "with_only_the_seven_nearest_put_down_to_the_array": 0.99, "with_the_array's_own_slowing": 0.98, "weight_kept_percent": 99, "on_the_dopant_percent": 1.2, "mostly_in_its_shell": "p", "on_the_replaced_atom_when_undoped_percent": 1.6}, "scattering_potential_for_holes_eV_ang3": 41.0, "notes": ["It's given no absorption edge with the dopant, since the conduction band wasn't followed at that transition's k-point.", "In this method the undoped conduction band has another state 0.06 eV further into the gap than the edge that is followed, and so a narrower gap than is given."]}, "TASK, a meta-GGA made for band gaps": {"k_mesh": "6×6×6, shifted off Γ", "spin": "It was run without spin.", "outcome": "Each dopant gives 1 free hole to the host's valence band, or 6.8×10²⁰ cm⁻³.", "undoped_gap_eV": 0.785, "gap_change_eV": -0.038, "conduction_edge": {"shift_eV": 0.02, "weight_kept_percent": 98, "on_the_dopant_percent": 0.6}, "valence_edge": {"shift_eV": 0.058, "weight_kept_percent": 99, "on_the_dopant_percent": 1.2}, "next_valleys": [{"band": "conduction", "at": "Γ", "from_the_edge_when_undoped_eV": -0.077, "change_eV": -0.004}, {"band": "conduction", "at": "0.81 of the way from Γ to X", "from_the_edge_when_undoped_eV": 0.439, "change_eV": 0.012}], "free_holes": {"with_the_dopant": {"fermi_level_below_the_valence_edge_eV": 0.355, "fermi_level_below_the_conduction_edge_eV": 1.103, "optical_mass_in_electron_masses": 0.265, "unscreened_plasma_energy_eV": 1.89}, "undoped_in_a_uniform_background": {"gap_change_eV": 0.008, "fermi_level_below_the_valence_edge_eV": 0.36, "absorption_edge's_rise_eV": 0.639, "optical_mass_in_electron_masses": 0.263, "unscreened_plasma_energy_eV": 1.89}, "undoped_with_rigid_bands": {"fermi_level_below_the_valence_edge_eV": 0.361, "absorption_edge's_rise_eV": 0.641, "optical_mass_in_electron_masses": 0.262, "unscreened_plasma_energy_eV": 1.89, "states_at_the_fermi_level_per_eV_cm3": 3.1e+21}}, "band_at_the_fermi_surface": {"slope_over_the_undoped_band's": 0.99, "at_each_pair_of_k_points": [0.99, 0.99, 0.99, 0.99], "with_only_the_seven_nearest_put_down_to_the_array": 0.99, "with_the_array's_own_slowing": 0.99, "weight_kept_percent": 99, "on_the_dopant_percent": 1.1, "mostly_in_its_shell": "p", "on_the_replaced_atom_when_undoped_percent": 1.6}, "scattering_potential_for_holes_eV_ang3": 42.0, "notes": ["It's given no absorption edge with the dopant, since the conduction band wasn't followed at that transition's k-point.", "In this method the undoped conduction band has another state 0.08 eV further into the gap than the edge that is followed, and so a narrower gap than is given."]}, "LAK, a meta-GGA made for gaps and bonding": {"k_mesh": "6×6×6, shifted off Γ", "spin": "It was run without spin.", "outcome": "Each dopant gives 1 free hole to the host's valence band, or 6.8×10²⁰ cm⁻³.", "undoped_gap_eV": 0.754, "gap_change_eV": -0.034, "conduction_edge": {"shift_eV": 0.023, "weight_kept_percent": 99, "on_the_dopant_percent": 1.0, "split_between": [{"shift_eV": 0.018, "weight_percent": 89}, {"shift_eV": 0.076, "weight_percent": 9}]}, "valence_edge": {"shift_eV": 0.057, "weight_kept_percent": 99, "on_the_dopant_percent": 1.3}, "next_valleys": [{"band": "conduction", "at": "Γ", "from_the_edge_when_undoped_eV": 0.032, "change_eV": -0.013}, {"band": "conduction", "at": "0.81 of the way from Γ to X", "from_the_edge_when_undoped_eV": 0.301, "change_eV": 0.016}], "free_holes": {"with_the_dopant": {"fermi_level_below_the_valence_edge_eV": 0.316, "fermi_level_below_the_conduction_edge_eV": 1.037, "optical_mass_in_electron_masses": 0.294, "unscreened_plasma_energy_eV": 1.79}, "undoped_in_a_uniform_background": {"gap_change_eV": 0.003, "fermi_level_below_the_valence_edge_eV": 0.321, "absorption_edge's_rise_eV": 0.563, "optical_mass_in_electron_masses": 0.292, "unscreened_plasma_energy_eV": 1.8}, "undoped_with_rigid_bands": {"fermi_level_below_the_valence_edge_eV": 0.322, "absorption_edge's_rise_eV": 0.571, "optical_mass_in_electron_masses": 0.291, "unscreened_plasma_energy_eV": 1.8, "states_at_the_fermi_level_per_eV_cm3": 3.5e+21}}, "band_at_the_fermi_surface": {"slope_over_the_undoped_band's": 0.99, "at_each_pair_of_k_points": [0.99, 0.99, 0.99, 0.99], "with_only_the_seven_nearest_put_down_to_the_array": 0.99, "with_the_array's_own_slowing": 0.98, "weight_kept_percent": 99, "on_the_dopant_percent": 1.2, "mostly_in_its_shell": "p", "on_the_replaced_atom_when_undoped_percent": 1.6}, "scattering_potential_for_holes_eV_ang3": 42.0, "notes": ["It's given no absorption edge with the dopant, since the conduction band wasn't followed at that transition's k-point."]}, "agreement": "The methods agree on the number of free carriers. At the undoped lattice the gap narrows in HSE06, r²SCAN, TASK and LAK. Against the rigid bands', the optical mass changes by no more than 8% in HSE06, r²SCAN, TASK and LAK."}, "run_times": ["PBEsol relaxation of a doped cell in VASP, 6 runs (64 atoms): 227 to 596 s each on 8 vCPUs (AMD EPYC, Intel Xeon).", "r²SCAN relaxation of a doped cell in VASP (64 atoms): 468 s on 16 vCPUs (AMD EPYC).", "r²SCAN relaxation of a doped cell in VASP (64 atoms): 781 s on 32 vCPUs (AMD EPYC).", "r²SCAN bands of the doped cell in VASP (64 atoms): 295 s on 32 vCPUs (AMD EPYC).", "r²SCAN stress of the doped cell in VASP (64 atoms): 446 s on 16 vCPUs (Intel Xeon).", "r²SCAN stress of the undoped cell in VASP (64 atoms): 479 s on 16 vCPUs (AMD EPYC).", "r²SCAN bands of the undoped cell in VASP (64 atoms): 272 s on 32 vCPUs (Intel Xeon).", "r²SCAN bands of the undoped cell with carriers in a uniform background in VASP (64 atoms): 315 s on 32 vCPUs (AMD EPYC).", "TASK bands of the doped cell in VASP (64 atoms): 367 s on 32 vCPUs (AMD EPYC).", "TASK bands of the undoped cell in VASP (64 atoms): 395 s on 32 vCPUs (AMD EPYC).", "TASK bands of the undoped cell with carriers in a uniform background in VASP (64 atoms): 324 s on 32 vCPUs (AMD EPYC).", "LAK bands of the doped cell in VASP (64 atoms): 334 s on 32 vCPUs (AMD EPYC).", "LAK bands of the undoped cell in VASP (64 atoms): 352 s on 32 vCPUs (AMD EPYC).", "LAK bands of the undoped cell with carriers in a uniform background in VASP (64 atoms): 285 s on 32 vCPUs (Intel Xeon).", "HSE06 bands of the doped cell in VASP (64 atoms): 1,072 s on 32 vCPUs (Intel Xeon).", "HSE06 bands of the undoped cell in VASP (64 atoms): 1,246 s on 32 vCPUs (Intel Xeon).", "HSE06 bands of the undoped cell with carriers in a uniform background in VASP (64 atoms): 1,374 s on 32 vCPUs (AMD EPYC)."]}